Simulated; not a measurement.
{"formula": "TaV2Ga2", "space_group": "P4/mbm", "property": "plasma frequency and Fermi velocity", "method": {"name": "r²SCAN", "program": "The DFT code and BoltzTraP2 26.3.1", "known_error": "In our tests on 28 metals, its plasma frequencies missed the measured ones by 13% in the median and were mostly too high, most of all in the magnets Fe and FeSn, at 1.7 and 2.6 times the measured."}, "notes": ["BoltzTraP2 interpolated the bands from 240 irreducible k-points. The sums over the Fermi surface are at 300 K, without spin–orbit coupling, averaged over magnetic domains. The plasma frequency is Drude's, unscreened. All electrons are taken to have one mean free path λ, which isn't calculated. Correlations that make electrons heavier are left out.", "These are the figures of the magnetic order that is given, and can change much with that order."], "caution": "The crystal's structure or ground state is in some doubt; see the notes after the results.", "structure": {"cell": {"a": 6.789, "c": 3.225}, "sites": [["Ta", "2a", 0, 0, 0], ["V", "4h", 0.1751, 0.6751, 0.5], ["Ga", "4g", 0.3738, 0.8738, 0]], "relaxed_in": "r²SCAN", "starting_structure": "a calculated one from the Alexandria database"}, "values": {"plasma_frequency_eV": 2.97, "rms_fermi_velocity_1e5_m_per_s": 3.62, "resistivity_times_mean_free_path_1e-16_ohm_m2": 20.7, "lowest_plasma_frequency_eV": 2.19, "highest_plasma_frequency_eV": 4.1, "resistivity_times_mean_free_path_along_best_axis_1e-16_ohm_m2": 10.9, "resistivity_times_mean_free_path_along_worst_axis_1e-16_ohm_m2": 37.9}, "ground_state": {"method": "r²SCAN", "program": "dft", "energy_above_hull_meV_per_atom": 68, "magnetic_order": "antiferromagnetic"}, "notes_on_the_results": {"notes": ["The plasma frequency is 2.19 eV in the ab plane and 4.10 along c, with a root mean square of 2.97. On their own k-mesh, these sums have 0.38 states per eV and atom at the Fermi level.", "The resistivity times λ is 37.9 × 10⁻¹⁶ Ω m² in the ab plane and 10.9 along c, with a harmonic mean of 20.7.", "The remaining notes are on the crystal's structure and ground state.", "Only some starts reach its moments, and DFT often gives such a metal moments that the real one lacks, so this one's may not be real."]}, "run_times": {"this_property": ["r²SCAN single point with band energies, 3 runs (10 atoms, 550 k-points, spin-polarised): from 32 s (bands at 99 k-points) to 60 s (bands at 320 k-points) on 16 vCPUs (AMD EPYC), summing to 2.4 min.", "BoltzTraP2, band interpolation and Boltzmann transport, 2 runs (10 atoms, 18 bands): 4 s (99 irreducible k-points) and 4 s (240 irreducible k-points) on 4 vCPUs (Intel Xeon).", "Together these used 38 vCPU-minutes."]}}